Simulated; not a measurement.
{"formula": "ZrCoGa5", "space_group": "P4/mmm", "property": "optical response and colour of a metal", "method": {"name": "r²SCAN", "program": "dft", "known_error": "In our tests on 21 metals, its reflectance near 633 nm missed the measured one by 4 percentage points in the median, but by 19 to 28 in copper, TiN and AuAl₂, and in an earlier test by 38 in VN."}, "notes": ["The spectrum is that of independent particles, without local fields or spin–orbit coupling. The free electrons' damping isn't calculated, but taken as 0.1 eV. The transitions between bands are smeared by 0.1 eV, and their lifetimes, which would smooth peaks and dips, are left out.", "A reflectance is a flat surface's at normal incidence, and the colour is that of its mirror reflection in daylight. They and ε are means over polarisations. The film is free-standing and has that mean ε, and the sunlight is AM1.5G. The sphere is far smaller than the wavelength, and a value for a range is a mean over photon energy. The dip is the lowest clear local minimum from 390 to 750 nm, and its place is only rough.", "The lowest plasmon is taken as the first energy at which ε₁ rises through zero with an ε₂ under 2, or under 5 if that zero is sharp. The strongest peak of energy loss can lie far higher. Over 8 eV ε₁ often grazes zero, so the plasmon can be many eV wide, and another zero could have counted. Its energy hasn't been tested against measurement."], "structure": {"cell": {"a": 4.094, "c": 6.609}, "sites": [["Zr", "1a", 0, 0, 0], ["Co", "1b", 0, 0, 0.5], ["Ga", "1c", 0.5, 0.5, 0], ["Ga", "4i", 0, 0.5, 0.3061]], "relaxed_in": "r²SCAN", "starting_structure": "a calculated one from the Materials Project"}, "values": {"unscreened_plasma_energy_of_free_electrons_eV": 5.05, "least_unscreened_plasma_energy_over_polarisations_eV": 3.31, "polarisation_of_plasmon_and_onset": "across c", "lowest_plasmon_eV": 15.35, "interband_onset_eV": null, "reflectance_percent": {"450 nm": 53, "550 nm": 47, "633 nm": 50, "650 nm": 52}, "permittivity_at_633_nm": {"ε1": 3.0, "ε2": 19}, "dip_in_reflectance": {"wavelength_nm": 580, "reflectance_percent": 46}, "interband_ε2": {"0.5 eV": 34, "0.75 eV": 22, "1 eV": 22, "1.25 eV": 26, "1.5 eV": 21, "2 eV": 18, "3 eV": 24, "5 eV": 12}, "colour_CIELAB": {"L*": 74, "a*": 3, "b*": -5, "C*": 6}, "sunlight_absorbed_by_an_opaque_piece_percent": 44, "daylight_through_a_10_nm_film_percent": 23, "width_of_hyperbolic_range_eV": 0.0, "absorption_of_a_small_sphere_in_water_um2_per_um3": {"400 to 700 nm": 11, "700 to 1350 nm": 5.6}, "mean_interband_ε2_from_800_to_2500_nm": 24}, "ground_state": {"method": "r²SCAN", "program": "dft", "energy_above_hull_meV_per_atom": 0, "magnetic_order": "none"}, "notes_on_the_results": {"notes": ["The free electrons' plasma energy is 5.05 eV (5.7 across c and 3.3 along c). The plasmon is given for light polarised across c, where the crystal conducts best. That polarisation's ε₁ first rises through zero at 1.69 eV, but with an ε₂ of 18 that is too damped to count as a plasmon. The lowest zero that is sharp, or has little loss, is the plasmon at 15.35 eV.", "Up to 8 eV, the mean ε₂ of the transitions between bands has local peaks of 26 at 1.2 eV and 25 at 2.9 eV. For light polarised across c, the ε₂ of the transitions between bands is already over 1 at 0.3 eV, the lowest energy that is looked at, so no onset is given. A clear window, in which it stays under 1 just above the plasmon, is looked for only where the plasmon lies under 5 eV.", "At 633 nm, by axis, ε is 0.86 + 14i across c and 7.3 + 30i along c. Depending on the polarisation, it reflects 46% across c and 57% along c, a contrast of 11 points.", "Between 0.5 and 5 eV, a small sphere of it in water absorbs with its most prominent peak at 2.00 eV, where its cross-section for each volume is 12 μm² per μm³ and ε is 1.7 + 13i for the polarisation that absorbs most. By 5 eV that cross-section has risen further, to 45. The sphere's plasmon needs ε₁ near −3.5 and a small ε₂.", "From 0.69 eV to 1.69 eV, ε₁ is negative for one polarisation and positive for another, and that is the widest of several such stretches. But to count as hyperbolic it has to be larger in size than ε₂ in both, and no such range is 0.05 eV wide. Within that stretch it comes nearest at 0.97 eV, where ε is −11 + 23i across c and 14 + 29i along c."]}, "run_times": {"this_property": ["r²SCAN single point with independent-particle optics (7 atoms, 512 k-points, 44 empty bands): 4.1 min on 4 vCPUs (AMD EPYC)."]}}